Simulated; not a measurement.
{"formula": "SrTe3", "space_group": "P4/mmm", "property": "electric field gradients and quadrupole couplings", "method": {"name": "r²SCAN+rVV10", "program": "dft", "known_error": "In our tests on 74 crystals, 83 quadrupole couplings of various elements lay typically 10% from the measured ones, and within 25% four times in five, though small ones can be far off."}, "notes": ["The gradients are for atoms at rest. Vzz is the tensor's principal value of largest size. A coupling is the size of eQVzz/h, for the isotope's tabulated quadrupole moment Q (Stone, IAEA, INDC(NDS)-0833, 2021). A site's number counts its element's sites in the structure's order.", "Spin–orbit coupling is left out, which can move the gradients at and beside Te. In our tests it moved some heavy elements' by next to nothing, and Bi's in Bi₂Se₃ by over half."], "caution": "Some of these results are doubtful; see the notes after them.", "structure": {"cell": {"a": 4.595, "c": 6.572}, "sites": [["Sr", "1a", 0, 0, 0], ["Te", "1b", 0, 0, 0.5], ["Te", "1c", 0.5, 0.5, 0], ["Te", "1d", 0.5, 0.5, 0.5]], "relaxed_in": "r²SCAN+rVV10", "starting_structure": "a calculated one from the Alexandria database"}, "values": {"sites": {"Sr": {"Vzz_1e21_V_per_m2": 1.27, "asymmetry": 0.0, "Vzz_axis": "along c (towards a neighbouring Te)", "isotope": "87Sr", "quadrupole_coupling_size_MHz": 9.38, "highest_NQR_line_MHz": 1.56}, "Te1": {"Vzz_1e21_V_per_m2": -57.8, "asymmetry": 0.0}, "Te2": {"Vzz_1e21_V_per_m2": 54.3, "asymmetry": 0.0}, "Te3": {"Vzz_1e21_V_per_m2": null}}}, "ground_state": {"method": "r²SCAN+rVV10", "program": "dft", "energy_above_hull_meV_per_atom": 98, "magnetic_order": "none"}, "notes_on_the_results": {"notes": ["In 10²¹ V/m², Vzz comes out as −0.06 (asymmetry 0.00) at Te3. That isn't given as a value, since it changes much with the k-points.", "At Te1 and Te2, a coarser mesh of k-points may change the gradient by up to a quarter, or by 0.04 × 10²¹ V/m² where it is small.", "The remaining notes are on the crystal's structure and ground state.", "Another structure of this formula, one built by analogy with a form of BaTe₃, in space group P4/mbm, lies 14 meV per atom below the crystal."]}, "run_times": {"this_property": ["r²SCAN+rVV10 single point with electric field gradients, 2 runs (4 atoms): 8 s (2,916 k-points) and 14 s (6,936 k-points) on 16 vCPUs (AMD EPYC)."]}}